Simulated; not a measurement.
{"formula": "Pd6ZnAl", "space_group": "Cmmm", "property": "orbital make-up of the electronic states", "method": {"name": "r²SCAN, with Löwdin's projections of the states", "program": "our DFT code", "known_error": "In our tests on 61 crystals, our DFT code and VASP agreed within 0.05 eV on a centre and 1 point on a share nine times in ten, but another choice of orbitals often changes a share by 10 to 60% of itself, and typically moves a centre by 0.1 eV, or by 0.3 for an early metal's d and 0.7 for a metal's p."}, "notes": ["Our DFT code projects the states on free atoms' orbitals, made orthogonal by Löwdin's method, and our own script averages over energy, so counts and shares are approximate.", "A shell's centre is the mean energy of the middle 80% of its filled states, over all its element's atoms, and its marks are the means around their 10% and 90% points. Its count includes its share of the bonds, so a formally empty shell has one too.", "In our tests against measurement (in arXiv:1505.05245 and arXiv:2007.11150), r²SCAN put the d states of Zn and Cd 1.6 to 3.2 eV too high.", "Energies are from the Fermi level, and states are counted down to −12 eV, or −17 for Zn 3d and Al 3p. A shell may have gaps between its marks, so its centre is a mean and needn't be a level. Weight in a distant band can pull a mark far out, and the centre too.", "Densities of states are of both spins, and are converged to about 5%, except beside narrow peaks and in dips. Those at the Fermi level are averaged over about 0.1 eV, so beside a steep edge they take in its tail.", "The rest of the states lies in shells that aren't named, such as most elements' outer s, or in no orbital, as between the atoms. Most metals' empty p shells aren't projected on, so their neighbours' counts and shares take in part of that weight."], "structure": {"cell": {"a": 7.463, "b": 7.567, "c": 4.137}, "sites": [["Pd", "4e", 0.25, 0.25, 0], ["Pd", "4h", 0.3075, 0, 0.5], ["Pd", "4j", 0, 0.1949, 0.5], ["Zn", "2a", 0, 0, 0], ["Al", "2b", 0.5, 0, 0]], "relaxed_in": "r²SCAN", "starting_structure": "a calculated one from the Alexandria database"}, "values": {"filled_shells": {"Pd 4d": {"electrons_per_atom": 9.4, "centre_eV": -2.65, "lower_mark_eV": -4.6, "upper_mark_eV": -0.8}, "Zn 3d": {"electrons_per_atom": 10.0, "centre_eV": -6.93, "lower_mark_eV": -7.0, "upper_mark_eV": -6.1}, "Al 3p": {"electrons_per_atom": 2.0, "centre_eV": -3.76, "lower_mark_eV": -5.7, "upper_mark_eV": -1.1}}, "states_at_the_fermi_level_per_eV_per_atom": 0.53, "mean_states_per_eV_per_atom_in_ranges_from_the_fermi_level": {"−1.5 to 0 eV": 1.21, "−0.3 to 0 eV": 0.87, "0 to 0.3 eV": 0.41, "0 to 1.5 eV": 0.28}, "shares_at_the_fermi_level_percent": {"Pd 4d": 75, "Al 3p": 4, "the rest": 21}, "states_at_the_fermi_level_per_eV_per_atom_of_its_element": {"Pd 4d": 0.53, "Zn 3d": 0.012, "Al 3p": 0.15}}, "ground_state": {"method": "r²SCAN", "program": "our DFT code", "energy_above_hull_meV_per_atom": 38, "magnetic_order": "none"}, "notes_on_the_results": {"notes": ["Within 1.5 eV of the Fermi level the density of states, per eV and atom and averaged over about 0.1 eV, is highest (2.11) at the lower end of that range. Within 1.5 eV of the Fermi level it is lowest (0.19) at +1.15 eV."]}, "run_times": {"this_property": ["Our DFT code, r²SCAN single point with density of states (8 atoms, 441 k-points, 2,704-point k-mesh for the density of states): 19 s on 16 vCPUs (AMD EPYC)."]}}